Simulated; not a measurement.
{"formula": "CaMn2(PO4)2", "space_group": "C2/c", "property": "effective masses", "method": {"name": "r²SCAN+U without spin–orbit coupling or phonons, as the bare bands' conductivity masses, averaged over each edge's carriers at 300 K", "program": "The DFT code and BoltzTraP2 26.3.1"}, "notes": ["A carrier's mass is the harmonic mean over directions.", "The distance to the next band is the least at one k-point, among the states within 0.1 eV of the edge.", "A density-of-states mass is that of one band with both spins which would hold as many carriers.", "The moments are held in their order, which a real crystal may have lost at 300 K. Another order, even of nearly the same energy, can halve or double a heavy mass.", "Values are capped at 50 mₑ. A heavier mass is only rough, and the interpolation's noise can make it far too light.", "These masses can depend strongly on the U, and with the same U two codes differed by a quarter in one of our tests. Real carriers in such a crystal may hop as small polarons, which are left out.", "Coordinates of k are in the reciprocal axes of the conventional cell.", "The remaining notes are on the crystal's structure and ground state.", "In our tests on oxides of divalent Mn or Ni, the gap in r²SCAN with a U was mostly too narrow, by up to 1.8 eV.", "r²SCAN+U can choose the wrong magnetic order, or give one to a crystal that really has none."], "caution": "Some of these results are doubtful; see the notes after them.", "structure": {"cell": {"a": 16.468, "b": 5.129, "c": 17.589, "beta": 116.47}, "sites": [["Ca", "8f", 0.2366, 0.0922, 0.1542], ["Mn", "4a", 0, 0, 0], ["Mn", "4e", 0, 0.692, 0.25], ["Mn", "8f", 0.1201, 0.4461, 0.9603], ["P", "8f", 0.0968, 0.4683, 0.6315], ["P", "8f", 0.1592, 0.0436, 0.3904], ["O", "8f", 0.0121, 0.4737, 0.6479], ["O", "8f", 0.0781, 0.3389, 0.0571], ["O", "8f", 0.1062, 0.0185, 0.9422], ["O", "8f", 0.1094, 0.1939, 0.603], ["O", "8f", 0.1162, 0.095, 0.8037], ["O", "8f", 0.1657, 0.3414, 0.3829], ["O", "8f", 0.182, 0.4423, 0.2087], ["O", "8f", 0.2451, 0.424, 0.0645]], "relaxed_in": "r²SCAN+U (U = 1.7 eV on Mn)", "starting_structure": "a calculated one from the Materials Project"}, "values": {"electron_mass_mₑ": 0.6, "electron_masses_by_direction_mₑ": {"along b": 0.53, "at 7° from c": 0.62, "at 7° from the normal to the bc plane": 0.68}, "electron_density_of_states_mass_mₑ": 0.37, "effective_density_of_conduction_states_at_300_K_per_cm3": 5.7e+18, "conduction_bottom_at": "Γ", "distance_to_the_next_conduction_band_of_its_spin_eV": 0.28, "distance_to_the_conduction_bottom_of_the_other_spin_eV": 0.14, "hole_mass_mₑ": 41, "hole_masses_by_direction_mₑ": {"at 8° from a": 24, "along b": "over 50", "at 8° from the normal to the ab plane": "over 50"}, "hole_density_of_states_mass_mₑ": 11, "effective_density_of_valence_states_at_300_K_per_cm3": 9e+20, "valence_top_at": "zone-boundary point k = (1, 0, 0)", "distance_to_the_next_valence_band_of_its_spin_eV": 0.0, "distance_to_the_valence_top_of_the_other_spin_eV": 0.14}, "ground_state": {"method": "r²SCAN+U", "program": "dft", "energy_above_hull_meV_per_atom": 5, "magnetic_order": "ferrimagnetic"}, "notes_on_the_results": {"notes": ["Holes, whose edge lies at the zone-boundary point k = (1, 0, 0): 24.2 mₑ at 8° from a, 58 along b and 66 at 8° from the normal to the ab plane, with a harmonic mean of 40.8. Their density-of-states mass, that of one band with both spins which would hold as many carriers as all their valleys do, is 10.9 mₑ. At the edge's own wavevector, the next band of its spin lies 0.03 eV lower. Among the states within 0.1 eV of the edge, that vertical distance falls to zero. The other spin's edge lies about 0.14 eV lower.", "The remaining notes are on the crystal's structure and ground state.", "The crystal's relaxation began in space group Cc with 52 atoms in the primitive cell, and ended within 0.03 Å of the higher symmetry of space group C2/c."], "on_the_method": {"known_error": "We have no test on magnets or on bands as narrow as its holes', whose masses depend strongly on the functional and the U, and whose real carriers often hop as small polarons."}}, "run_times": {"this_property": ["r²SCAN+U single point with band energies, 7 runs (52 atoms, 100 k-points, spin-polarised): from 2.2 min (bands at 35 k-points) to 7.2 min (bands at 160 k-points) on 16 vCPUs, summing to 32 min.", "BoltzTraP2, band interpolation and Boltzmann transport (52 atoms, 12 bands, 197 irreducible k-points): 4 s on 4 vCPUs (AMD EPYC).", "Together these used 8.4 vCPU-hours."]}}